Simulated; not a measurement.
{"formula": "HfPdSn", "space_group": "F-43m", "property": "relaxed structure and ground state", "method": {"name": "PBEsol", "program": "VASP 6.6.1", "in_general": "The crystal is relaxed with density functional theory in VASP, a plane-wave PAW code, using PBEsol, a GGA functional, with spin. DFT starts from a learned potential's guess (PET-MAD or PET-OMat) where that lies near the starting structure, and from the starting structure too where the guess goes far. A few collinear magnetic orders are tried wherever a moment survives, and the relaxation keeps the starting symmetry unless such an order lowers it. All this is at 0 K, for perfectly ordered crystals, without zero-point energy, spin–orbit coupling, a Hubbard U or long-range dispersion forces. VASP gives the energies, forces and stresses, and our own optimiser moves the atoms and the cell, with the stress corrected for the finite cutoff."}, "values": {"volume_Å3_per_atom": 20.63, "density_g_per_cm3": 10.83, "formation_energy_eV_per_atom": -0.759, "band_gap_eV": 0.41, "least_direct_gap_eV": 1.28, "magnetic_order": "none"}, "structure": {"cell": {"a": 6.279}, "sites": [["Hf", "4a", 0, 0, 0], ["Pd", "4c", 0.25, 0.25, 0.25], ["Sn", "4b", 0.5, 0.5, 0.5]], "relaxed_in": "PBEsol", "starting_structure": "a measured one from the Crystallography Open Database", "before_relaxation": {"space_group": "F-43m", "cell": {"a": 6.299}, "sites": [["Hf", "4a", 0, 0, 0], ["Pd", "4c", 0.25, 0.25, 0.25], ["Sn", "4b", 0.5, 0.5, 0.5]]}}, "measured": ["Measured at an unlisted temperature: a = 6.299 Å (Marazza et al., Journal of the Less-Common Metals 39, 341, 1975; COD 1527754). The relaxed volume is 0.9% smaller."], "notes_on_the_results": {"notes": ["Relaxed HfPdSn: space group F-43m, 3 atoms in the primitive cell, 20.63 Å³ per atom, 10.83 g/cm³", "Neighbours: Hf has 4 Pd at 2.72 Å and 6 Sn at 3.14 Å. Pd has 4 Sn at 2.72 Å and 4 Hf at 2.72 Å. Sn has 4 Pd at 2.72 Å and 6 Hf at 3.14 Å.", "Formation energy: −0.759 eV per atom, from hcp Hf (space group P6_3/mmc), fcc Pd (space group Fm-3m, ferromagnetic in PBEsol, unlike the real metal) and white Sn (space group I4_1/amd; PBEsol puts this form 30 meV per atom lower than grey Sn).", "Magnetism: no moments survive from a start with parallel spins.", "Band gap (PBEsol): 0.41 eV, indirect, from Γ to X. The least direct gap is 1.28 eV, at X."]}, "run_times": {"this_calculation": ["VASP, PBEsol single point, 3 runs (3 atoms): from 11 s (7×7×7 k-mesh) to 26 s (8×8×8 k-mesh) on 16 vCPUs, summing to 53 s.", "The learned potential PET-OMat, finite-difference Hessian to precondition DFT's relaxation (3 atoms): 8 s on 4 vCPUs (AMD EPYC).", "VASP, PBEsol relaxation (3 atoms, 6×6×6 k-mesh, 3 steps): 34 s on 16 vCPUs (AMD EPYC).", "VASP, PBEsol single point with band energies (3 atoms, 7×7×7 k-mesh, bands at 96 k-points): 25 s on 16 vCPUs (AMD EPYC).", "Together these used 30 vCPU-minutes."]}}